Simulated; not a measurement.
{"material": "amorphous Sc₀.₈Zr₀.₂O₁.₆ on 4H-SiC", "family": "amorphous insulators on GaN and silicon carbide", "design": {"channel": "4H-SiC", "host": "Sc", "guest": "Zr", "share": 0.2, "nitrogen": 0}, "what": "one periodic stack of amorphous Sc₀.₈Zr₀.₂O₁.₆ and 4H-SiC(0001), with two interfaces", "formula": "Sc32Zr8C120H24O76Si120", "method": "Quenched from the melt with the learned potential PET-MAD, and partly relaxed in r²SCAN with the channel's inner planes held. The barriers use this stack's line-up, HSE06 edges for the channel, and dielectric-dependent PBE0 edges for the vibrating glass. The channel is two mirrored halves, whose backs are capped with hydrogen and face each other across a gap.", "check_against_measurements": {"summary": "Barriers for holes were compared with 18 photoemission values from three groups, mostly of simple oxides on GaN. A change of insulator within one group's values was 0.63 eV off, against 1.03 eV for predicting no change, but among the metal oxides alone it was hardly better than predicting no change. Barriers for electrons failed the same check (1.6 eV off, no better than no change), and oxynitrides, the interface's own dipole and the other properties are unchecked.", "properties": {"barrier for holes": {"bar": "missed, with an error in a change of 0.63 eV, where 0.5 was allowed and predicting no change gives 1.03", "least_change_taken_as_resolved": "0.65 eV"}}, "failed": {"barrier for electrons": "an error in a change of 1.63 eV, against a bar of 0.50 and 1.60 for predicting no change"}}, "known_limit": "Against 12 measured cases on GaN and SiC, ten of this method's conduction edges were within about 0.8 eV, as often high as low. MgO's was about 3 eV too low, and that of an oxide of Al and Ti 1.5 eV too high. So a change in the barrier for electrons between insulators was no better than predicting none.", "caveats": ["By our own rule, a cell is partly crystallised if its cations' strongest Bragg peak is over half a perfect crystal's. Glassy ones have 0.15 to 0.4 of it, and some lie between.", "The hybrid's gaps of these glasses can miss those of real films by about 2 eV either way. Silica's is 9.9 eV against a measured 8.9 (Afanas'ev and Stesmans, 2000), and MgO's barriers on GaN are 2.3 eV for holes and 0.1 for electrons, against a measured 1.2 and 2.8 (Supardan and colleagues, 2019)."], "quench_ps": 13.8, "partly_crystallised": false, "strongest_bragg_peak_of_the_cations": 0.331, "barriers_ev": {"electrons": 0.773, "holes": 1.838}, "r2scan_gap_at_one_k_point_ev": 3.085, "largest_force_left_ev_angstrom": 0.092, "structure_from_learned_potential": {"lattice_angstrom": [[9.228, 5.328, 0.0], [-9.228, 5.328, 0.0], [0.0, 0.0, 46.225]], "sites_fractional": [["Si", 0.9985, 0.5033, 0.5943], ["Si", 0.1598, 0.8334, 0.5927], ["Si", 0.9993, 0.0024, 0.5939], ["Si", 0.1662, 0.3347, 0.5937], ["Si", 0.3295, 0.6711, 0.5929], ["Si", 0.3369, 0.1726, 0.5925], ["Si", 0.5003, 0.5056, 0.5927], ["Si", 0.6668, 0.8377, 0.5925], ["Si", 0.4976, 0.0021, 0.5946], ["Si", 0.6665, 0.3337, 0.5932], ["Si", 0.8308, 0.6709, 0.5909], ["Si", 0.8339, 0.1704, 0.594], ["C", 0.1628, 0.6681, 0.5794], ["C", 0.3315, 0.0011, 0.5802], ["C", 0.1668, 0.1687, 0.5798], ["C", 0.3316, 0.5029, 0.5801], ["C", 0.4988, 0.8368, 0.5798], ["C", 0.5026, 0.3389, 0.5792], ["C", 0.6645, 0.6705, 0.5785], ["C", 0.834, 0.0042, 0.58], ["C", 0.6657, 0.1666, 0.5801], ["C", 0.8326, 0.5016, 0.5798], ["C", 0.9982, 0.8374, 0.5786], ["C", 0.9998, 0.3367, 0.5803], ["Si", 0.1656, 0.6665, 0.5385], ["Si", 0.3331, 1.0, 0.5388], ["Si", 0.1665, 0.1668, 0.5387], ["Si", 0.3328, 0.5003, 0.5387], ["Si", 0.4998, 0.8342, 0.5387], ["Si", 0.5006, 0.3345, 0.5384], ["Si", 0.6659, 0.6672, 0.538], ["Si", 0.8336, 0.0009, 0.5387], ["Si", 0.6663, 0.1662, 0.5388], ["Si", 0.8334, 0.4999, 0.5386], ["Si", 0.0, 0.8345, 0.5381], ["Si", 0.9999, 0.334, 0.5389], ["C", 0.1667, 0.5, 0.5249], ["C", 0.3333, 0.8333, 0.5249], ["C", 0.1667, 1.0, 0.5249], ["C", 0.3333, 0.3333, 0.5249], ["C", 0.5, 0.6667, 0.5249], ["C", 0.5, 0.1667, 0.5249], ["C", 0.6667, 0.5, 0.5249], ["C", 0.8333, 0.8333, 0.5249], ["C", 0.6667, 1.0, 0.5249], ["C", 0.8333, 0.3333, 0.5249], ["C", 0.0, 0.6667, 0.5249], ["C", 0.0, 0.1667, 0.5249], ["Si", 0.1667, 0.5, 0.4839], ["Si", 0.3333, 0.8333, 0.4839], ["Si", 0.1667, 1.0, 0.4839], ["Si", 0.3333, 0.3333, 0.4839], ["Si", 0.5, 0.6667, 0.4839], ["Si", 0.5, 0.1667, 0.4839], ["Si", 0.6667, 0.5, 0.4839], ["Si", 0.8333, 0.8333, 0.4839], ["Si", 0.6667, 1.0, 0.4839], ["Si", 0.8333, 0.3333, 0.4839], ["Si", 0.0, 0.6667, 0.4839], ["Si", 0.0, 0.1667, 0.4839], ["C", 0.1667, 0.6667, 0.4703], ["C", 0.3333, 0.0, 0.4703], ["C", 0.1667, 0.1667, 0.4703], ["C", 0.3333, 0.5, 0.4703], ["C", 0.5, 0.8333, 0.4703], ["C", 0.5, 0.3333, 0.4703], ["C", 0.6667, 0.6667, 0.4703], ["C", 0.8333, 0.0, 0.4703], ["C", 0.6667, 0.1667, 0.4703], ["C", 0.8333, 0.5, 0.4703], ["C", 0.0, 0.8333, 0.4703], ["C", 0.0, 0.3333, 0.4703], ["Si", 0.1667, 0.6667, 0.4294], ["Si", 0.3333, 0.0, 0.4294], ["Si", 0.1667, 0.1667, 0.4294], ["Si", 0.3333, 0.5, 0.4294], ["Si", 0.5, 0.8333, 0.4294], ["Si", 0.5, 0.3333, 0.4294], ["Si", 0.6667, 0.6667, 0.4294], ["Si", 0.8333, 0.0, 0.4294], ["Si", 0.6667, 0.1667, 0.4294], ["Si", 0.8333, 0.5, 0.4294], ["Si", 0.0, 0.8333, 0.4294], ["Si", 0.0, 0.3333, 0.4294], ["C", 1.0, 0.5, 0.4159], ["C", 0.1667, 0.8333, 0.4159], ["C", 0.0, 0.0, 0.4159], ["C", 0.1667, 0.3333, 0.4159], ["C", 0.3333, 0.6667, 0.4159], ["C", 0.3333, 0.1667, 0.4159], ["C", 0.5, 0.5, 0.4159], ["C", 0.6667, 0.8333, 0.4159], ["C", 0.5, 1.0, 0.4159], ["C", 0.6667, 0.3333, 0.4159], ["C", 0.8333, 0.6667, 0.4159], ["C", 0.8333, 0.1667, 0.4159], ["Si", 1.0, 0.5, 0.375], ["Si", 0.1667, 0.8333, 0.375], ["Si", 0.0, 0.0, 0.375], ["Si", 0.1667, 0.3333, 0.375], ["Si", 0.3333, 0.6667, 0.375], ["Si", 0.3333, 0.1667, 0.375], ["Si", 0.5, 0.5, 0.375], ["Si", 0.6667, 0.8333, 0.375], ["Si", 0.5, 1.0, 0.375], ["Si", 0.6667, 0.3333, 0.375], ["Si", 0.8333, 0.6667, 0.375], ["Si", 0.8333, 0.1667, 0.375], ["C", 0.1667, 0.6667, 0.3613], ["C", 0.3333, 0.0, 0.3613], ["C", 0.1667, 0.1667, 0.3613], ["C", 0.3333, 0.5, 0.3613], ["C", 0.5, 0.8333, 0.3613], ["C", 0.5, 0.3333, 0.3613], ["C", 0.6667, 0.6667, 0.3613], ["C", 0.8333, 0.0, 0.3613], ["C", 0.6667, 0.1667, 0.3613], ["C", 0.8333, 0.5, 0.3613], ["C", 0.0, 0.8333, 0.3613], ["C", 0.0, 0.3333, 0.3613], ["H", 0.1667, 0.6667, 0.3382], ["H", 0.3333, 0.0, 0.3382], ["H", 0.1667, 0.1667, 0.3382], ["H", 0.3333, 0.5, 0.3382], ["H", 0.5, 0.8333, 0.3382], ["H", 0.5, 0.3333, 0.3382], ["H", 0.6667, 0.6667, 0.3382], ["H", 0.8333, 0.0, 0.3382], ["H", 0.6667, 0.1667, 0.3382], ["H", 0.8333, 0.5, 0.3382], ["H", 0.0, 0.8333, 0.3382], ["H", 0.0, 0.3333, 0.3382], ["Si", 0.9967, 0.5032, 0.9997], ["Si", 0.1651, 0.8342, 0.9994], ["Si", 0.998, 0.0044, 0.9998], ["Si", 0.1665, 0.3358, 0.9996], ["Si", 0.3276, 0.666, 0.9991], ["Si", 0.331, 0.1681, 0.9989], ["Si", 0.4983, 0.4996, 0.9982], ["Si", 0.6643, 0.8353, 0.9993], ["Si", 0.4971, 0.0013, 0.0011], ["Si", 0.6632, 0.3355, 0.0017], ["Si", 0.8341, 0.6749, 0.0008], ["Si", 0.8311, 0.1692, 0.0001], ["C", 0.1634, 0.6673, 0.0133], ["C", 0.3304, 0.0007, 0.0132], ["C", 0.1649, 0.1686, 0.0133], ["C", 0.333, 0.5026, 0.0128], ["C", 0.4965, 0.8327, 0.0131], ["C", 0.497, 0.3341, 0.0139], ["C", 0.6644, 0.6689, 0.0129], ["C", 0.8305, 0.0022, 0.0133], ["C", 0.665, 0.1684, 0.0139], ["C", 0.8317, 0.5042, 0.0135], ["C", 0.0012, 0.8388, 0.0137], ["C", 0.9977, 0.3362, 0.0131], ["Si", 0.1662, 0.6666, 0.0543], ["Si", 0.3325, 0.0001, 0.0542], ["Si", 0.1665, 0.167, 0.0541], ["Si", 0.3336, 0.5005, 0.0539], ["Si", 0.4992, 0.8327, 0.0542], ["Si", 0.499, 0.3334, 0.0544], ["Si", 0.6659, 0.6669, 0.054], ["Si", 0.8329, 0.0003, 0.0543], ["Si", 0.6664, 0.1668, 0.0547], ["Si", 0.8333, 0.5009, 0.0545], ["Si", 0.0006, 0.8346, 0.0545], ["Si", 0.9998, 0.3339, 0.0542], ["C", 0.1667, 0.5, 0.068], ["C", 0.3333, 0.8333, 0.068], ["C", 0.1667, 1.0, 0.068], ["C", 0.3333, 0.3333, 0.068], ["C", 0.5, 0.6667, 0.068], ["C", 0.5, 0.1667, 0.068], ["C", 0.6667, 0.5, 0.068], ["C", 0.8333, 0.8333, 0.068], ["C", 0.6667, 1.0, 0.068], ["C", 0.8333, 0.3333, 0.068], ["C", 0.0, 0.6667, 0.068], ["C", 0.0, 0.1667, 0.068], ["Si", 0.1667, 0.5, 0.1089], ["Si", 0.3333, 0.8333, 0.1089], ["Si", 0.1667, 1.0, 0.1089], ["Si", 0.3333, 0.3333, 0.1089], ["Si", 0.5, 0.6667, 0.1089], ["Si", 0.5, 0.1667, 0.1089], ["Si", 0.6667, 0.5, 0.1089], ["Si", 0.8333, 0.8333, 0.1089], ["Si", 0.6667, 1.0, 0.1089], ["Si", 0.8333, 0.3333, 0.1089], ["Si", 0.0, 0.6667, 0.1089], ["Si", 0.0, 0.1667, 0.1089], ["C", 0.1667, 0.6667, 0.1226], ["C", 0.3333, 0.0, 0.1226], ["C", 0.1667, 0.1667, 0.1226], ["C", 0.3333, 0.5, 0.1226], ["C", 0.5, 0.8333, 0.1226], ["C", 0.5, 0.3333, 0.1226], ["C", 0.6667, 0.6667, 0.1226], ["C", 0.8333, 0.0, 0.1226], ["C", 0.6667, 0.1667, 0.1226], ["C", 0.8333, 0.5, 0.1226], ["C", 0.0, 0.8333, 0.1226], ["C", 0.0, 0.3333, 0.1226], ["Si", 0.1667, 0.6667, 0.1634], ["Si", 0.3333, 0.0, 0.1634], ["Si", 0.1667, 0.1667, 0.1634], ["Si", 0.3333, 0.5, 0.1634], ["Si", 0.5, 0.8333, 0.1634], ["Si", 0.5, 0.3333, 0.1634], ["Si", 0.6667, 0.6667, 0.1634], ["Si", 0.8333, 0.0, 0.1634], ["Si", 0.6667, 0.1667, 0.1634], ["Si", 0.8333, 0.5, 0.1634], ["Si", 0.0, 0.8333, 0.1634], ["Si", 0.0, 0.3333, 0.1634], ["C", 1.0, 0.5, 0.1769], ["C", 0.1667, 0.8333, 0.1769], ["C", 0.0, 0.0, 0.1769], ["C", 0.1667, 0.3333, 0.1769], ["C", 0.3333, 0.6667, 0.1769], ["C", 0.3333, 0.1667, 0.1769], ["C", 0.5, 0.5, 0.1769], ["C", 0.6667, 0.8333, 0.1769], ["C", 0.5, 1.0, 0.1769], ["C", 0.6667, 0.3333, 0.1769], ["C", 0.8333, 0.6667, 0.1769], ["C", 0.8333, 0.1667, 0.1769], ["Si", 1.0, 0.5, 0.2179], ["Si", 0.1667, 0.8333, 0.2179], ["Si", 0.0, 0.0, 0.2179], ["Si", 0.1667, 0.3333, 0.2179], ["Si", 0.3333, 0.6667, 0.2179], ["Si", 0.3333, 0.1667, 0.2179], ["Si", 0.5, 0.5, 0.2179], ["Si", 0.6667, 0.8333, 0.2179], ["Si", 0.5, 1.0, 0.2179], ["Si", 0.6667, 0.3333, 0.2179], ["Si", 0.8333, 0.6667, 0.2179], ["Si", 0.8333, 0.1667, 0.2179], ["C", 0.1667, 0.6667, 0.2315], ["C", 0.3333, 0.0, 0.2315], ["C", 0.1667, 0.1667, 0.2315], ["C", 0.3333, 0.5, 0.2315], ["C", 0.5, 0.8333, 0.2315], ["C", 0.5, 0.3333, 0.2315], ["C", 0.6667, 0.6667, 0.2315], ["C", 0.8333, 0.0, 0.2315], ["C", 0.6667, 0.1667, 0.2315], ["C", 0.8333, 0.5, 0.2315], ["C", 0.0, 0.8333, 0.2315], ["C", 0.0, 0.3333, 0.2315], ["H", 0.1667, 0.6667, 0.2547], ["H", 0.3333, 0.0, 0.2547], ["H", 0.1667, 0.1667, 0.2547], ["H", 0.3333, 0.5, 0.2547], ["H", 0.5, 0.8333, 0.2547], ["H", 0.5, 0.3333, 0.2547], ["H", 0.6667, 0.6667, 0.2547], ["H", 0.8333, 0.0, 0.2547], ["H", 0.6667, 0.1667, 0.2547], ["H", 0.8333, 0.5, 0.2547], ["H", 0.0, 0.8333, 0.2547], ["H", 0.0, 0.3333, 0.2547], ["Sc", 0.4892, 0.8406, 0.9411], ["Sc", 0.5873, 0.4032, 0.7714], ["O", 0.6625, 0.8443, 0.9636], ["Sc", 0.5104, 0.7144, 0.7698], ["O", 0.4069, 0.2444, 0.7898], ["Zr", 0.9102, 0.0145, 0.8237], ["O", 0.3536, 0.3209, 0.6769], ["O", 0.1059, 0.4912, 0.9087], ["Zr", 0.0121, 0.348, 0.6579], ["Zr", 0.3613, 0.9043, 0.763], ["O", 0.3971, 0.7821, 0.6818], ["O", 0.635, 0.7348, 0.6825], ["O", 0.3368, 0.9152, 0.8486], ["O", 0.5053, 0.5181, 0.6286], ["O", 0.0268, 0.9132, 0.7461], ["O", 0.8434, 0.323, 0.6817], ["Sc", 0.7141, 0.6539, 0.8181], ["O", 0.1583, 0.3269, 0.6295], ["O", 0.922, 0.8183, 0.6841], ["O", 0.0483, 0.631, 0.7961], ["Sc", 0.7209, 0.6531, 0.7118], ["O", 0.1115, 0.5287, 0.8437], ["O", 0.5326, 0.0673, 0.7921], ["O", 0.6335, 0.4738, 0.9113], ["Sc", 0.4155, 0.3239, 0.9339], ["O", 0.693, 0.7937, 0.7402], ["O", 0.1575, 0.8247, 0.9637], ["O", 0.0284, 0.7259, 0.8483], ["O", 0.8246, 0.34, 0.8565], ["O", 0.9596, 0.186, 0.9109], ["Sc", 0.8748, 0.9573, 0.7611], ["O", 0.2458, 0.0223, 0.6796], ["Sc", 0.2159, 0.1045, 0.7689], ["Zr", 0.7922, 0.5145, 0.9381], ["Sc", 0.575, 0.8535, 0.7092], ["O", 0.9918, 0.5058, 0.9633], ["O", 0.6691, 0.3376, 0.9659], ["O", 0.3669, 0.7553, 0.7934], ["O", 0.7649, 0.5166, 0.7982], ["O", 0.6996, 0.2996, 0.7524], ["Sc", 0.7348, 0.3835, 0.7127], ["O", 0.9047, 0.9039, 0.9085], ["O", 0.1416, 0.8198, 0.6282], ["O", 0.3944, 0.6748, 0.7346], ["O", 0.4858, 0.194, 0.8581], ["Zr", 0.2112, 0.7296, 0.8244], ["O", 0.8461, 0.6881, 0.9652], ["Sc", 0.3883, 0.2258, 0.7108], ["O", 0.5627, 0.4283, 0.7275], ["Zr", 0.9332, 0.6633, 0.6592], ["O", 0.0162, 0.175, 0.8543], ["O", 0.0539, 0.0916, 0.7925], ["O", 0.012, 0.1575, 0.6777], ["O", 0.8314, 0.6796, 0.6258], ["Sc", 0.1573, 0.6668, 0.9321], ["O", 0.4917, 0.0037, 0.6308], ["O", 0.3242, 0.0447, 0.7374], ["Sc", 0.6677, 0.1588, 0.6591], ["Sc", 0.1883, 0.1553, 0.6551], ["Sc", 0.9602, 0.7083, 0.7687], ["O", 0.4992, 0.4892, 0.9635], ["O", 0.8894, 0.1405, 0.743], ["Zr", 0.6594, 0.3464, 0.879], ["O", 0.2188, 0.2269, 0.7342], ["O", 0.1275, 0.4402, 0.6956], ["O", 0.796, 0.3481, 0.9148], ["O", 0.8541, 0.5996, 0.733], ["O", 0.5014, 0.1809, 0.9127], ["O", 0.9957, 0.5027, 0.6308], ["O", 0.7001, 0.0103, 0.6802], ["O", 0.6474, 0.9982, 0.918], ["O", 0.5034, 0.0038, 0.9655], ["Sc", 0.8279, 0.9406, 0.6617], ["O", 0.5577, 0.9598, 0.7442], ["Sc", 0.9015, 0.7454, 0.8758], ["O", 0.8608, 0.807, 0.7929], ["O", 0.2396, 0.937, 0.7944], ["Sc", 0.8245, 0.9998, 0.9341], ["Sc", 0.4135, 0.0979, 0.8182], ["O", 0.83, 0.1726, 0.9639], ["Sc", 0.7076, 0.128, 0.7668], ["O", 0.745, 0.5447, 0.8565], ["Sc", 0.0618, 0.2474, 0.718], ["Sc", 0.03, 0.8715, 0.9379], ["Sc", 0.9046, 0.5215, 0.8302], ["Sc", 0.0901, 0.124, 0.8916], ["O", 0.559, 0.232, 0.6856], ["O", 0.8165, 0.8324, 0.8485], ["O", 0.3514, 0.1913, 0.6276], ["Sc", 0.0139, 0.3643, 0.8717], ["O", 0.9987, 0.0056, 0.6295], ["O", 0.1747, 0.7568, 0.7395], ["O", 0.3347, 0.8303, 0.9123], ["O", 0.6616, 0.3216, 0.6287], ["O", 0.2679, 0.2816, 0.905], ["Zr", 0.3569, 0.0019, 0.8882], ["Sc", 0.1229, 0.883, 0.7116], ["Sc", 0.3032, 0.8765, 0.6564], ["O", 0.1216, 0.7234, 0.6824], ["O", 0.9848, 0.9984, 0.9642], ["Sc", 0.0181, 0.3417, 0.9398], ["O", 0.8383, 0.1792, 0.6302], ["O", 0.9703, 0.677, 0.9157], ["Sc", 0.6508, 0.1686, 0.938], ["O", 0.3302, 0.1697, 0.9641], ["O", 0.739, 0.5245, 0.6778], ["O", 0.3176, 0.6746, 0.9633], ["O", 0.3298, 0.6839, 0.6282], ["O", 0.5488, 0.5756, 0.79], ["Sc", 0.4918, 0.6836, 0.6505], ["O", 0.1673, 0.9752, 0.8988], ["Sc", 0.5348, 0.37, 0.6544], ["O", 0.6676, 0.8376, 0.6283], ["O", 0.7658, 0.0067, 0.7958], ["O", 0.1631, 0.3385, 0.9647], ["Sc", 0.2305, 0.6473, 0.7097]]}, "structure_after_r2scan": {"lattice_angstrom": [[9.228, 5.328, 0.0], [-9.228, 5.328, 0.0], [0.0, 0.0, 46.225]], "sites_fractional": [["Si", 0.0006, 0.4995, 0.5942], ["Si", 0.1618, 0.8302, 0.5926], ["Si", 0.0015, 0.9992, 0.5934], ["Si", 0.1683, 0.3319, 0.5934], ["Si", 0.3323, 0.6688, 0.5927], ["Si", 0.3383, 0.1696, 0.5923], ["Si", 0.5022, 0.5017, 0.5927], ["Si", 0.6689, 0.8347, 0.5921], ["Si", 0.4996, 0.9991, 0.5941], ["Si", 0.6683, 0.3304, 0.593], ["Si", 0.833, 0.668, 0.5913], ["Si", 0.836, 0.1674, 0.5935], ["C", 0.165, 0.6653, 0.5794], ["C", 0.3328, 0.9984, 0.5801], ["C", 0.1685, 0.1663, 0.5796], ["C", 0.3338, 0.5007, 0.5801], ["C", 0.501, 0.8343, 0.5795], ["C", 0.504, 0.3359, 0.5791], ["C", 0.6666, 0.6675, 0.5786], ["C", 0.8358, 0.0015, 0.5798], ["C", 0.6674, 0.164, 0.5798], ["C", 0.8344, 0.4993, 0.5799], ["C", 0.9998, 0.8341, 0.5786], ["C", 0.0017, 0.334, 0.5801], ["Si", 0.1659, 0.6659, 0.5385], ["Si", 0.3332, 0.9994, 0.5388], ["Si", 0.1667, 0.1663, 0.5386], ["Si", 0.3332, 0.5, 0.5387], ["Si", 0.5002, 0.8338, 0.5386], ["Si", 0.5009, 0.3341, 0.5384], ["Si", 0.6663, 0.6666, 0.5381], ["Si", 0.8338, 0.0004, 0.5386], ["Si", 0.6666, 0.1657, 0.5387], ["Si", 0.8337, 0.4996, 0.5387], ["Si", 0.0002, 0.8339, 0.5382], ["Si", 0.0002, 0.3336, 0.5388], ["C", 0.1667, 0.5, 0.5249], ["C", 0.3333, 0.8333, 0.5249], ["C", 0.1667, 1.0, 0.5249], ["C", 0.3333, 0.3333, 0.5249], ["C", 0.5, 0.6667, 0.5249], ["C", 0.5, 0.1667, 0.5249], ["C", 0.6667, 0.5, 0.5249], ["C", 0.8333, 0.8333, 0.5249], ["C", 0.6667, 1.0, 0.5249], ["C", 0.8333, 0.3333, 0.5249], ["C", 0.0, 0.6667, 0.5249], ["C", 0.0, 0.1667, 0.5249], ["Si", 0.1667, 0.5, 0.4839], ["Si", 0.3333, 0.8333, 0.4839], ["Si", 0.1667, 1.0, 0.4839], ["Si", 0.3333, 0.3333, 0.4839], ["Si", 0.5, 0.6667, 0.4839], ["Si", 0.5, 0.1667, 0.4839], ["Si", 0.6667, 0.5, 0.4839], ["Si", 0.8333, 0.8333, 0.4839], ["Si", 0.6667, 1.0, 0.4839], ["Si", 0.8333, 0.3333, 0.4839], ["Si", 0.0, 0.6667, 0.4839], ["Si", 0.0, 0.1667, 0.4839], ["C", 0.1667, 0.6667, 0.4703], ["C", 0.3333, 0.0, 0.4703], ["C", 0.1667, 0.1667, 0.4703], ["C", 0.3333, 0.5, 0.4703], ["C", 0.5, 0.8333, 0.4703], ["C", 0.5, 0.3333, 0.4703], ["C", 0.6667, 0.6667, 0.4703], ["C", 0.8333, 0.0, 0.4703], ["C", 0.6667, 0.1667, 0.4703], ["C", 0.8333, 0.5, 0.4703], ["C", 0.0, 0.8333, 0.4703], ["C", 0.0, 0.3333, 0.4703], ["Si", 0.1667, 0.6667, 0.4294], ["Si", 0.3333, 0.0, 0.4294], ["Si", 0.1667, 0.1667, 0.4294], ["Si", 0.3333, 0.5, 0.4294], ["Si", 0.5, 0.8333, 0.4294], ["Si", 0.5, 0.3333, 0.4294], ["Si", 0.6667, 0.6667, 0.4294], ["Si", 0.8333, 0.0, 0.4294], ["Si", 0.6667, 0.1667, 0.4294], ["Si", 0.8333, 0.5, 0.4294], ["Si", 0.0, 0.8333, 0.4294], ["Si", 0.0, 0.3333, 0.4294], ["C", 1.0, 0.5, 0.4159], ["C", 0.1667, 0.8333, 0.4159], ["C", 0.0, 0.0, 0.4159], ["C", 0.1667, 0.3333, 0.4159], ["C", 0.3333, 0.6667, 0.4159], ["C", 0.3333, 0.1667, 0.4159], ["C", 0.5, 0.5, 0.4159], ["C", 0.6667, 0.8333, 0.4159], ["C", 0.5, 1.0, 0.4159], ["C", 0.6667, 0.3333, 0.4159], ["C", 0.8333, 0.6667, 0.4159], ["C", 0.8333, 0.1667, 0.4159], ["Si", 1.0, 0.5, 0.375], ["Si", 0.1667, 0.8333, 0.375], ["Si", 0.0, 0.0, 0.375], ["Si", 0.1667, 0.3333, 0.375], ["Si", 0.3333, 0.6667, 0.375], ["Si", 0.3333, 0.1667, 0.375], ["Si", 0.5, 0.5, 0.375], ["Si", 0.6667, 0.8333, 0.375], ["Si", 0.5, 1.0, 0.375], ["Si", 0.6667, 0.3333, 0.375], ["Si", 0.8333, 0.6667, 0.375], ["Si", 0.8333, 0.1667, 0.375], ["C", 0.1667, 0.6667, 0.3613], ["C", 0.3333, 0.0, 0.3613], ["C", 0.1667, 0.1667, 0.3613], ["C", 0.3333, 0.5, 0.3613], ["C", 0.5, 0.8333, 0.3613], ["C", 0.5, 0.3333, 0.3613], ["C", 0.6667, 0.6667, 0.3613], ["C", 0.8333, 0.0, 0.3613], ["C", 0.6667, 0.1667, 0.3613], ["C", 0.8333, 0.5, 0.3613], ["C", 0.0, 0.8333, 0.3613], ["C", 0.0, 0.3333, 0.3613], ["H", 0.1667, 0.6667, 0.3382], ["H", 0.3333, 0.0, 0.3382], ["H", 0.1667, 0.1667, 0.3382], ["H", 0.3333, 0.5, 0.3382], ["H", 0.5, 0.8333, 0.3382], ["H", 0.5, 0.3333, 0.3382], ["H", 0.6667, 0.6667, 0.3382], ["H", 0.8333, 0.0, 0.3382], ["H", 0.6667, 0.1667, 0.3382], ["H", 0.8333, 0.5, 0.3382], ["H", 0.0, 0.8333, 0.3382], ["H", 0.0, 0.3333, 0.3382], ["Si", 0.9981, 0.5004, 0.9999], ["Si", 0.1673, 0.8321, 0.9999], ["Si", 0.9982, 0.0026, 0.0008], ["Si", 0.1671, 0.3334, 0.9994], ["Si", 0.3295, 0.6639, 0.9992], ["Si", 0.332, 0.1655, 0.9989], ["Si", 0.4984, 0.4964, 0.9978], ["Si", 0.666, 0.8328, 0.9993], ["Si", 0.4979, 0.998, 0.0009], ["Si", 0.6628, 0.3319, 0.0014], ["Si", 0.8325, 0.6693, 0.0013], ["Si", 0.8325, 0.1664, 0.0002], ["C", 0.1647, 0.6651, 0.0134], ["C", 0.332, 0.9988, 0.0133], ["C", 0.1662, 0.1668, 0.0133], ["C", 0.3338, 0.5002, 0.0126], ["C", 0.498, 0.8307, 0.0131], ["C", 0.4976, 0.3318, 0.0137], ["C", 0.6644, 0.666, 0.0128], ["C", 0.8309, 1.0, 0.0137], ["C", 0.6657, 0.1659, 0.0136], ["C", 0.8318, 0.5005, 0.0134], ["C", 0.001, 0.8352, 0.0135], ["C", 0.9986, 0.3338, 0.0131], ["Si", 0.1664, 0.6661, 0.0543], ["Si", 0.3329, 0.9998, 0.0542], ["Si", 0.1669, 0.1669, 0.0542], ["Si", 0.3338, 0.5001, 0.0538], ["Si", 0.4995, 0.8322, 0.0542], ["Si", 0.4991, 0.333, 0.0543], ["Si", 0.6656, 0.6662, 0.0541], ["Si", 0.8327, 0.0, 0.0545], ["Si", 0.6664, 0.1664, 0.0546], ["Si", 0.8331, 0.5001, 0.0546], ["Si", 0.0006, 0.834, 0.0545], ["Si", 0.9998, 0.3335, 0.0542], ["C", 0.1667, 0.5, 0.068], ["C", 0.3333, 0.8333, 0.068], ["C", 0.1667, 1.0, 0.068], ["C", 0.3333, 0.3333, 0.068], ["C", 0.5, 0.6667, 0.068], ["C", 0.5, 0.1667, 0.068], ["C", 0.6667, 0.5, 0.068], ["C", 0.8333, 0.8333, 0.068], ["C", 0.6667, 1.0, 0.068], ["C", 0.8333, 0.3333, 0.068], ["C", 0.0, 0.6667, 0.068], ["C", 0.0, 0.1667, 0.068], ["Si", 0.1667, 0.5, 0.1089], ["Si", 0.3333, 0.8333, 0.1089], ["Si", 0.1667, 1.0, 0.1089], ["Si", 0.3333, 0.3333, 0.1089], ["Si", 0.5, 0.6667, 0.1089], ["Si", 0.5, 0.1667, 0.1089], ["Si", 0.6667, 0.5, 0.1089], ["Si", 0.8333, 0.8333, 0.1089], ["Si", 0.6667, 1.0, 0.1089], ["Si", 0.8333, 0.3333, 0.1089], ["Si", 0.0, 0.6667, 0.1089], ["Si", 0.0, 0.1667, 0.1089], ["C", 0.1667, 0.6667, 0.1226], ["C", 0.3333, 0.0, 0.1226], ["C", 0.1667, 0.1667, 0.1226], ["C", 0.3333, 0.5, 0.1226], ["C", 0.5, 0.8333, 0.1226], ["C", 0.5, 0.3333, 0.1226], ["C", 0.6667, 0.6667, 0.1226], ["C", 0.8333, 0.0, 0.1226], ["C", 0.6667, 0.1667, 0.1226], ["C", 0.8333, 0.5, 0.1226], ["C", 0.0, 0.8333, 0.1226], ["C", 0.0, 0.3333, 0.1226], ["Si", 0.1667, 0.6667, 0.1634], ["Si", 0.3333, 0.0, 0.1634], ["Si", 0.1667, 0.1667, 0.1634], ["Si", 0.3333, 0.5, 0.1634], ["Si", 0.5, 0.8333, 0.1634], ["Si", 0.5, 0.3333, 0.1634], ["Si", 0.6667, 0.6667, 0.1634], ["Si", 0.8333, 0.0, 0.1634], ["Si", 0.6667, 0.1667, 0.1634], ["Si", 0.8333, 0.5, 0.1634], ["Si", 0.0, 0.8333, 0.1634], ["Si", 0.0, 0.3333, 0.1634], ["C", 1.0, 0.5, 0.1769], ["C", 0.1667, 0.8333, 0.1769], ["C", 0.0, 0.0, 0.1769], ["C", 0.1667, 0.3333, 0.1769], ["C", 0.3333, 0.6667, 0.1769], ["C", 0.3333, 0.1667, 0.1769], ["C", 0.5, 0.5, 0.1769], ["C", 0.6667, 0.8333, 0.1769], ["C", 0.5, 1.0, 0.1769], ["C", 0.6667, 0.3333, 0.1769], ["C", 0.8333, 0.6667, 0.1769], ["C", 0.8333, 0.1667, 0.1769], ["Si", 1.0, 0.5, 0.2179], ["Si", 0.1667, 0.8333, 0.2179], ["Si", 0.0, 0.0, 0.2179], ["Si", 0.1667, 0.3333, 0.2179], ["Si", 0.3333, 0.6667, 0.2179], ["Si", 0.3333, 0.1667, 0.2179], ["Si", 0.5, 0.5, 0.2179], ["Si", 0.6667, 0.8333, 0.2179], ["Si", 0.5, 1.0, 0.2179], ["Si", 0.6667, 0.3333, 0.2179], ["Si", 0.8333, 0.6667, 0.2179], ["Si", 0.8333, 0.1667, 0.2179], ["C", 0.1667, 0.6667, 0.2315], ["C", 0.3333, 0.0, 0.2315], ["C", 0.1667, 0.1667, 0.2315], ["C", 0.3333, 0.5, 0.2315], ["C", 0.5, 0.8333, 0.2315], ["C", 0.5, 0.3333, 0.2315], ["C", 0.6667, 0.6667, 0.2315], ["C", 0.8333, 0.0, 0.2315], ["C", 0.6667, 0.1667, 0.2315], ["C", 0.8333, 0.5, 0.2315], ["C", 0.0, 0.8333, 0.2315], ["C", 0.0, 0.3333, 0.2315], ["H", 0.1667, 0.6667, 0.2547], ["H", 0.3333, 0.0, 0.2547], ["H", 0.1667, 0.1667, 0.2547], ["H", 0.3333, 0.5, 0.2547], ["H", 0.5, 0.8333, 0.2547], ["H", 0.5, 0.3333, 0.2547], ["H", 0.6667, 0.6667, 0.2547], ["H", 0.8333, 0.0, 0.2547], ["H", 0.6667, 0.1667, 0.2547], ["H", 0.8333, 0.5, 0.2547], ["H", 0.0, 0.8333, 0.2547], ["H", 0.0, 0.3333, 0.2547], ["Sc", 0.4959, 0.8342, 0.9408], ["Sc", 0.6101, 0.3895, 0.7712], ["O", 0.6675, 0.841, 0.9635], ["Sc", 0.5267, 0.6912, 0.7687], ["O", 0.4289, 0.2274, 0.7886], ["Zr", 0.9317, 0.0085, 0.8239], ["O", 0.3573, 0.3038, 0.6775], ["O", 0.1164, 0.4895, 0.9091], ["Zr", 0.0187, 0.3344, 0.6577], ["Zr", 0.3814, 0.8888, 0.7622], ["O", 0.4098, 0.7666, 0.6815], ["O", 0.6491, 0.7216, 0.6814], ["O", 0.3709, 0.9015, 0.8471], ["O", 0.5077, 0.5101, 0.6287], ["O", 0.0458, 0.8952, 0.7463], ["O", 0.8491, 0.3087, 0.681], ["Sc", 0.7391, 0.6392, 0.8184], ["O", 0.163, 0.3237, 0.629], ["O", 0.9357, 0.8051, 0.6843], ["O", 0.0736, 0.6128, 0.7952], ["Sc", 0.7388, 0.6417, 0.711], ["O", 0.1397, 0.5148, 0.8431], ["O", 0.5548, 0.0511, 0.7907], ["O", 0.6431, 0.4611, 0.9105], ["Sc", 0.429, 0.3161, 0.9339], ["O", 0.709, 0.7788, 0.7396], ["O", 0.1611, 0.822, 0.9641], ["O", 0.0585, 0.7118, 0.8463], ["O", 0.8505, 0.3322, 0.8576], ["O", 0.9734, 0.1839, 0.9105], ["Sc", 0.8934, 0.9378, 0.7614], ["O", 0.2555, 0.0056, 0.6792], ["Sc", 0.2349, 0.086, 0.7688], ["Zr", 0.7992, 0.5043, 0.9378], ["Sc", 0.5897, 0.8382, 0.7086], ["O", 0.9933, 0.5025, 0.9634], ["O", 0.6671, 0.3313, 0.9654], ["O", 0.3902, 0.7385, 0.7919], ["O", 0.7904, 0.5022, 0.7979], ["O", 0.72, 0.2857, 0.7515], ["Sc", 0.7475, 0.3704, 0.7119], ["O", 0.9285, 0.9074, 0.9101], ["O", 0.1456, 0.814, 0.6281], ["O", 0.4114, 0.6568, 0.7333], ["O", 0.5127, 0.1859, 0.8562], ["Zr", 0.2374, 0.713, 0.8236], ["O", 0.8421, 0.6767, 0.9654], ["Sc", 0.4013, 0.2111, 0.7108], ["O", 0.5776, 0.4134, 0.7276], ["Zr", 0.9432, 0.65, 0.6579], ["O", 0.0347, 0.1683, 0.8541], ["O", 0.0743, 0.0733, 0.793], ["O", 0.0192, 0.1425, 0.6772], ["O", 0.835, 0.6747, 0.6264], ["Sc", 0.1661, 0.6651, 0.9326], ["O", 0.495, 0.9969, 0.6303], ["O", 0.3417, 0.0276, 0.7366], ["Sc", 0.6731, 0.1468, 0.6583], ["Sc", 0.1947, 0.1343, 0.6558], ["Sc", 0.9788, 0.6884, 0.7686], ["O", 0.5012, 0.4849, 0.963], ["O", 0.9066, 0.1198, 0.7423], ["Zr", 0.6807, 0.3394, 0.8784], ["O", 0.2305, 0.2055, 0.7343], ["O", 0.135, 0.4226, 0.6955], ["O", 0.8068, 0.3388, 0.9159], ["O", 0.8707, 0.5859, 0.7323], ["O", 0.5081, 0.17, 0.9113], ["O", 0.9989, 0.4959, 0.6307], ["O", 0.7074, 0.9959, 0.679], ["O", 0.6545, 0.9925, 0.9177], ["O", 0.5054, 0.9961, 0.9653], ["Sc", 0.8356, 0.9248, 0.661], ["O", 0.5762, 0.9471, 0.7427], ["Sc", 0.955, 0.759, 0.8749], ["O", 0.879, 0.7859, 0.7917], ["O", 0.2628, 0.922, 0.7938], ["Sc", 0.835, 0.0013, 0.934], ["Sc", 0.4384, 0.0832, 0.8171], ["O", 0.8324, 0.1678, 0.9638], ["Sc", 0.7287, 0.1128, 0.7654], ["O", 0.7751, 0.537, 0.8564], ["Sc", 0.0771, 0.2307, 0.7174], ["Sc", 0.0097, 0.8475, 0.9433], ["Sc", 0.9307, 0.5086, 0.83], ["Sc", 0.1021, 0.1117, 0.8913], ["O", 0.5677, 0.2216, 0.6848], ["O", 0.8508, 0.826, 0.8479], ["O", 0.3545, 0.1861, 0.6274], ["Sc", 0.0394, 0.3565, 0.8724], ["O", 0.0031, 0.9985, 0.629], ["O", 0.1932, 0.7402, 0.7388], ["O", 0.3397, 0.8282, 0.9122], ["O", 0.6641, 0.3151, 0.6283], ["O", 0.2823, 0.2656, 0.9045], ["Zr", 0.3694, 0.9936, 0.885], ["Sc", 0.1368, 0.8644, 0.7112], ["Sc", 0.3097, 0.8534, 0.6551], ["O", 0.1322, 0.7045, 0.6816], ["O", 0.9834, 0.9952, 0.9653], ["Sc", 0.0178, 0.3375, 0.9396], ["O", 0.8424, 0.1741, 0.6296], ["O", 0.9791, 0.6737, 0.9163], ["Sc", 0.6505, 0.1589, 0.9384], ["O", 0.334, 0.1643, 0.9641], ["O", 0.749, 0.5124, 0.6773], ["O", 0.3224, 0.6726, 0.9633], ["O", 0.3364, 0.6832, 0.6282], ["O", 0.5732, 0.5596, 0.79], ["Sc", 0.5004, 0.6773, 0.6503], ["O", 0.1692, 0.9588, 0.8838], ["Sc", 0.5396, 0.3611, 0.6544], ["O", 0.6705, 0.8325, 0.6279], ["O", 0.787, 0.9931, 0.7952], ["O", 0.1618, 0.3349, 0.9646], ["Sc", 0.2439, 0.6296, 0.7093]]}, "definitions": "The barrier for holes is the channel's valence edge less the insulator's, and that for electrons is the insulator's conduction edge less the channel's. By our own rule, the glass's valence edge passes over one filled level for every 20 anions, which in oxides usually puts it 0.2 to 0.7 eV under the highest, and with nitrogen can put it further. Its conduction edge passes over up to as many empty levels that are spread over fewer than ten atoms.", "run_times": ["r²SCAN and HSE06 on the channel's crystal (8 atoms): 8 s on 16 vCPUs (Intel Xeon).", "melt, quench and vibrations of the glass with PET-MAD, 6 runs (104 atoms): 4,457 to 4,699 s each on 4 vCPUs (AMD EPYC).", "r²SCAN relaxation of the glass in the DFT code, 6 runs (104 atoms): 127 to 470 s each on 16 vCPUs (AMD EPYC, Intel Xeon).", "levels of the glass in the DFT code, once with HSE06 and twice with dielectric-dependent PBE0, 6 runs (104 atoms): 220 to 714 s each on 16 vCPUs (AMD EPYC, Intel Xeon).", "melt and quench of the insulator on the channel with PET-MAD, 10 runs (284 atoms): 745 to 1,424 s each on 16 vCPUs (AMD EPYC, Intel Xeon).", "r²SCAN relaxation of the stack in the DFT code, 10 runs (380 atoms): 248 to 356 s each on 16 vCPUs (AMD EPYC, Intel Xeon)."]}